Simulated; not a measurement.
{"formula": "La3SbP2", "space_group": "Immm", "property": "optical response and colour of a metal", "method": {"name": "r²SCAN+rVV10", "program": "dft", "known_error": "In our tests on 21 metals, its reflectance near 633 nm missed the measured one by 4 percentage points in the median, but by 19 to 28 in copper, TiN and AuAl₂, and in an earlier test by 38 in VN."}, "notes": ["The spectrum is that of independent particles, without local fields or spin–orbit coupling. The free electrons' damping isn't calculated, but taken as 0.1 eV. The transitions between bands are smeared by 0.1 eV, and their lifetimes, which would smooth peaks and dips, are left out.", "A reflectance is a flat surface's at normal incidence, and the colour is that of its mirror reflection in daylight. They and ε are means over polarisations. The film is free-standing and has that mean ε, and the sunlight is AM1.5G. The sphere is far smaller than the wavelength, and a value for a range is a mean over photon energy. The dip is the lowest clear local minimum from 390 to 750 nm, and its place is only rough.", "r²SCAN+rVV10 misplaces the f levels of La, so the transitions from or to them are unreliable."], "caution": "Some of these results are doubtful; see the notes after them.", "values": {"unscreened_plasma_energy_of_free_electrons_eV": null, "polarisation_of_plasmon_and_onset": "none, as they are those of the mean ε", "lowest_plasmon_eV": null, "interband_onset_eV": null, "reflectance_percent": {"450 nm": 34, "550 nm": 32, "633 nm": 34, "650 nm": 35}, "permittivity_at_633_nm": {"ε1": 8.3, "ε2": 8.7}, "dip_in_reflectance": {"wavelength_nm": 520, "reflectance_percent": 32}, "interband_ε2": {"0.5 eV": 10, "0.75 eV": 10, "1 eV": 9.8, "1.25 eV": 9.2, "1.5 eV": 9.0, "2 eV": 8.6, "3 eV": 9.5, "5 eV": 7.2}, "colour_CIELAB": {"L*": 64, "a*": 2, "b*": -1, "C*": 3}, "sunlight_absorbed_by_an_opaque_piece_percent": 64, "daylight_through_a_10_nm_film_percent": 45, "width_of_hyperbolic_range_eV": 0.0, "absorption_of_a_small_sphere_in_water_um2_per_um3": {"400 to 700 nm": 11, "700 to 1350 nm": 4.8}, "mean_interband_ε2_from_800_to_2500_nm": 9.8}, "structure": {"cell": {"a": 4.365, "b": 6.247, "c": 13.204}, "sites": [["La", "2a", 0, 0, 0], ["La", "4i", 0, 0, 0.3205], ["Sb", "2d", 0.5, 0, 0.5], ["P", "4j", 0.5, 0, 0.1648]], "relaxed_in": "r²SCAN+rVV10", "starting_structure": "a calculated one from the Alexandria database"}, "ground_state": {"method": "r²SCAN+rVV10", "program": "dft", "energy_above_hull_meV_per_atom": 45, "magnetic_order": "none"}, "notes_on_the_results": {"notes": ["In this method it is a semimetal, whose few free carriers depend on how the Fermi level is smeared. Their plasma energy comes out about 0.9 eV (0.9 along a, 0.9 along b and 0.8 along c), which is too rough to count as a value, and the plasmon gets none either.", "Up to 8 eV, the mean ε₂ of the transitions between bands has local peaks of 11 at 0.6 eV, 11 at 4.2 eV and 8.8 at 6.0 eV. It is already over 1 at 0.3 eV, the lowest energy that is looked at, so no onset is given.", "Between 0.5 and 5 eV, a small sphere of it in water absorbs with its most prominent peak at 4.64 eV, where its cross-section for each volume is 52 μm² per μm³ and ε is 0.11 + 7.1i for the polarisation that absorbs most. The sphere's plasmon needs ε₁ near −3.5 and a small ε₂.", "From 4.47 eV to 4.62 eV, ε₁ is negative for one polarisation and positive for another, and that is the widest of several such stretches. But to count as hyperbolic it has to be larger in size than ε₂ in both, and no such range is 0.05 eV wide. Within that stretch it comes nearest at 4.58 eV, where ε is 0.29 + 8.0i along a, −0.27 + 7.9i along b and 0.33 + 8.2i along c."]}, "run_times": {"this_property": ["r²SCAN+rVV10 single point with independent-particle optics (6 atoms, 320 k-points, 160-point k-mesh for the optics, 115 bands, k·p interpolation between the k-points): 88 s on 4 vCPUs (Intel Xeon)."]}}